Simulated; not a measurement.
{"material": "Pd(111) on ZrSiO₄(101) (zircon structure)", "family": "metal films on oxides and halides", "design": {"metal": "Pd(111)", "substrate": "ZrSiO4(101)"}, "interface": "Pd(111) on ZrSiO₄(101) (zircon structure)", "metal_structure": "fcc", "model": "A clean film on a clean face, at 0 K. It is strained to a common cell with at least six of its atoms to a layer, and never to a smaller one or a multiple of that, even where the two lattices match, so it usually meets the face at many different sites. The work of adhesion is the work to part them, or twice the metal's surface energy if that is less. The contact angle follows from it by the Young–Dupré equation.", "method": "r²SCAN+rVV10 with PAW at 450 eV, in the DFT code. The learned potential PET-MAD searched for the face's reconstruction and the film's placing, and DFT relaxed the lowest that it found, with the ceramic's lower half held and the film's outer layers rigid. There is no dipole correction. Each material's crystal and surface energy, and an insulator's band edges, were calculated once beforehand, and aren't among this design's timed runs.", "check_against_measurements": {"summary": "The work of adhesion was compared with published wetting, mostly read at second hand (Harding 1970, Ogino 1973, Li 1992, Gladkikh 2015, and others). Nearly all is of liquid drops, whose works were divided by 0.78, the median ratio of the liquids' measured tensions to the calculated surface energies. On 46 pairs, changes were 0.73 J/m² off, against 0.84 for predicting none, but changes of substrate alone were no better than predicting none, and Fe, Co and Ni on silica came out about 1 J/m² too low. So the least change is supported only for a change of metal. A single contact angle, fitted to all pairs, does better, at 0.60. Pairs that reacted in the laboratory were left out, though some are allowed here, such as Ti on MgO. The angle was not scored, and the height and the barrier are unchecked. Three pairs that were found later, on Y₂O₃ and BaTiO₃, were missed by 0.4 to 0.6 J/m², and leave those figures nearly as they are. Only 16 of the listed crystals were compared, so the rest are unchecked, as are films of Sb, Bi and compounds.", "properties": {"work of adhesion": {"bar": "missed, with an error in a change of 0.73 J/m² where at most 0.45 was allowed, and 73% of signs right where 80% were needed", "least_change_taken_as_resolved": "0.8 J/m²"}}, "failed": {"a work of adhesion's change between two substrates": "an error in a change of 0.68 J/m², against a bar of 0.45 and 0.60 for predicting no change"}}, "work_of_adhesion_J_per_m2": 1.24, "work_to_part_J_per_m2": 1.24, "work_to_part_before_sides_relax_J_per_m2": 1.41, "work_to_part_by_PET_MAD_J_per_m2": 0.9, "given_back_as_sides_relax_J_per_m2": {"film": 0.05, "ceramic": 0.12}, "contact_angle_degrees": 110, "metal_surface_energy_J_per_m2": 1.89, "ceramic_surface_energy_mean_of_both_faces_J_per_m2": 1.92, "first_layer_above_highest_ceramic_atom_angstrom": 2.26, "first_layer_to_nearest_ceramic_atom": {"Pd–Zr": {"least_angstrom": 2.59, "mean_angstrom": 3.18, "film_atoms": 14, "film_atoms_near_the_least": 4, "near_means_within_angstrom": 0.35}, "Pd–O": {"least_angstrom": 2.31, "mean_angstrom": 2.76, "film_atoms": 14, "film_atoms_near_the_least": 5, "near_means_within_angstrom": 0.35}, "Pd–Si": {"least_angstrom": 3.14, "mean_angstrom": 3.77, "film_atoms": 14, "film_atoms_near_the_least": 5, "near_means_within_angstrom": 0.35}}, "in_the_top_angstrom_of_a_cell_of_the_bare_face": "4 O, 1 Zr and 1 Si", "area_angstrom2": 88.3, "film_principal_strains": [0.0151, -0.0521], "angle_as_laid_between_film_shortest_in_plane_bond_and_face_shortest_repeat_degrees": 0.0, "k_mesh": [5, 2, 1], "electron_barrier_with_HSE06_edges_eV": 3.84, "ceramic_HSE06_gap_on_its_mesh_eV": 6.51, "barrier_range_over_the_middle_atoms_eV": 0.79, "barrier_definition": "The bulk's HSE06 conduction edge, lined up on the electrostatic potential at the slab's middle atoms, less the slab's r²SCAN+rVV10 Fermi level. The range is the span of those atoms' line-ups. That span is between single sites of a thin, relaxed slab, and isn't the mean's error. In 173 test designs the innermost atoms alone moved the mean by at most about 0.25 eV.", "bulk_HSE06_and_r2SCAN_edges_seconds_on_16_CPUs": 24, "structure_relaxed_by_PET_MAD": {"cell_angstrom": [[5.548, 0.0, 0.0], [0.709, 15.924, 0.0], [0.0, 0.0, 27.489]], "elements": ["Zr", "Zr", "Zr", "O", "O", "O", "O", "O", "O", "O", "O", "O", "O", "O", "O", "Si", "Si", "Si", "Si", "Si", "Si", "O", "O", "O", "O", "O", "O", "O", "O", "O", "O", "O", "O", "Zr", "Zr", "Zr", "Zr", "Zr", "Zr", "O", "O", "O", "O", "O", "O", "O", "O", "O", "O", "O", "O", "Si", "Si", "Si", "Si", "Si", "Si", "O", "O", "O", "O", "O", "O", "O", "O", "O", "O", "O", "O", "Zr", "Zr", "Zr", "Pd", "Pd", "Pd", "Pd", "Pd", "Pd", "Pd", "Pd", "Pd", "Pd", "Pd", "Pd", "Pd", "Pd", "Pd", "Pd", "Pd", "Pd", "Pd", "Pd", "Pd", "Pd", "Pd", "Pd", "Pd", "Pd", "Pd", "Pd", "Pd", "Pd", "Pd", "Pd", "Pd", "Pd", "Pd", "Pd", "Pd", "Pd", "Pd", "Pd", "Pd", "Pd", "Pd", "Pd", "Pd", "Pd", "Pd", "Pd", "Pd", "Pd", "Pd", "Pd", "Pd", "Pd", "Pd", "Pd"], "positions_angstrom": [[0.808, 1.458, 5.588], [4.743, 6.766, 5.588], [3.13, 12.074, 5.588], [1.8, 3.21, 5.5], [5.735, 8.518, 5.5], [4.122, 13.826, 5.5], [3.356, 5.307, 5.5], [1.743, 10.615, 5.5], [5.678, 15.923, 5.5], [4.733, 2.661, 5.89], [3.12, 7.969, 5.89], [1.507, 13.277, 5.89], [2.374, 0.297, 6.271], [0.762, 5.605, 6.271], [4.696, 10.913, 6.271], [2.102, 4.612, 6.243], [0.489, 9.92, 6.243], [4.424, 15.228, 6.243], [4.793, 2.616, 7.475], [3.18, 7.924, 7.475], [1.567, 13.232, 7.475], [0.576, 1.629, 7.636], [4.51, 6.937, 7.636], [2.898, 12.245, 7.636], [2.226, 4.519, 7.909], [0.613, 9.827, 7.909], [4.548, 15.135, 7.909], [3.516, 2.037, 8.271], [1.903, 7.345, 8.271], [5.838, 12.653, 8.271], [4.976, 4.005, 8.271], [3.363, 9.313, 8.271], [1.75, 14.621, 8.271], [2.096, 0.502, 8.592], [0.483, 5.81, 8.592], [4.418, 11.118, 8.592], [3.178, 3.803, 9.663], [1.594, 9.112, 9.666], [5.522, 14.414, 9.658], [0.338, 0.285, 10.032], [4.244, 5.596, 9.999], [2.665, 10.902, 10.012], [1.772, 2.269, 10.023], [5.738, 7.557, 10.026], [4.111, 12.878, 10.009], [1.433, 5.076, 10.388], [5.4, 10.398, 10.407], [3.814, 15.731, 10.339], [4.683, 2.669, 10.659], [3.134, 8.007, 10.653], [1.483, 13.259, 10.653], [0.471, 1.703, 10.807], [4.425, 6.996, 10.79], [2.823, 12.306, 10.81], [1.564, 5.001, 12.04], [5.614, 10.276, 12.041], [3.915, 15.588, 11.98], [2.884, 4.016, 12.031], [1.396, 9.328, 11.963], [5.227, 14.603, 11.974], [0.536, 1.675, 12.408], [4.478, 6.898, 12.385], [2.918, 12.254, 12.405], [0.288, 4.372, 12.834], [4.429, 9.565, 12.892], [2.614, 14.956, 12.667], [3.439, 1.03, 12.821], [1.796, 6.42, 12.783], [5.864, 11.656, 12.853], [4.422, 2.853, 12.784], [2.89, 8.148, 12.778], [1.244, 13.503, 12.758], [7.447, 23.04, 15.036], [8.669, 25.372, 15.196], [7.664, 18.512, 15.177], [8.967, 20.78, 15.161], [4.671, 23.038, 15.224], [5.86, 25.331, 15.008], [6.444, 11.684, 15.045], [7.823, 14.012, 15.256], [9.142, 16.298, 15.013], [4.879, 18.522, 15.372], [6.191, 20.77, 15.018], [9.213, 11.749, 15.036], [5.026, 14.001, 15.168], [6.358, 16.264, 15.139], [6.034, 22.414, 17.448], [7.241, 24.704, 17.369], [6.241, 17.863, 17.526], [7.498, 20.154, 17.432], [8.771, 22.44, 17.456], [4.501, 24.706, 17.464], [5.066, 11.051, 17.39], [6.389, 13.324, 17.457], [7.711, 15.608, 17.443], [8.977, 17.878, 17.509], [4.732, 20.179, 17.476], [7.838, 11.069, 17.416], [9.181, 13.312, 17.483], [4.917, 15.61, 17.422], [4.614, 21.749, 19.743], [5.904, 24.024, 19.743], [4.808, 17.199, 19.743], [6.098, 19.474, 19.743], [7.388, 21.749, 19.743], [8.678, 24.024, 19.743], [3.711, 10.374, 19.743], [5.001, 12.649, 19.743], [6.291, 14.924, 19.743], [7.581, 17.199, 19.743], [8.871, 19.474, 19.743], [6.485, 10.374, 19.743], [7.775, 12.649, 19.743], [9.065, 14.924, 19.743], [7.323, 23.265, 21.989], [8.613, 25.54, 21.989], [7.517, 18.716, 21.989], [8.807, 20.99, 21.989], [4.549, 23.265, 21.989], [5.839, 25.54, 21.989], [6.42, 11.891, 21.989], [7.71, 14.166, 21.989], [9.0, 16.441, 21.989], [4.743, 18.716, 21.989], [6.033, 20.99, 21.989], [9.194, 11.891, 21.989], [4.937, 14.166, 21.989], [6.227, 16.441, 21.989]]}, "structure_relaxed_by_DFT": {"cell_angstrom": [[5.548, 0.0, 0.0], [0.709, 15.924, 0.0], [0.0, 0.0, 27.489]], "elements": ["Zr", "Zr", "Zr", "O", "O", "O", "O", "O", "O", "O", "O", "O", "O", "O", "O", "Si", "Si", "Si", "Si", "Si", "Si", "O", "O", "O", "O", "O", "O", "O", "O", "O", "O", "O", "O", "Zr", "Zr", "Zr", "Zr", "Zr", "Zr", "O", "O", "O", "O", "O", "O", "O", "O", "O", "O", "O", "O", "Si", "Si", "Si", "Si", "Si", "Si", "O", "O", "O", "O", "O", "O", "O", "O", "O", "O", "O", "O", "Zr", "Zr", "Zr", "Pd", "Pd", "Pd", "Pd", "Pd", "Pd", "Pd", "Pd", "Pd", "Pd", "Pd", "Pd", "Pd", "Pd", "Pd", "Pd", "Pd", "Pd", "Pd", "Pd", "Pd", "Pd", "Pd", "Pd", "Pd", "Pd", "Pd", "Pd", "Pd", "Pd", "Pd", "Pd", "Pd", "Pd", "Pd", "Pd", "Pd", "Pd", "Pd", "Pd", "Pd", "Pd", "Pd", "Pd", "Pd", "Pd", "Pd", "Pd", "Pd", "Pd", "Pd", "Pd", "Pd", "Pd", "Pd", "Pd"], "positions_angstrom": [[0.808, 1.458, 5.588], [4.743, 6.766, 5.588], [3.13, 12.074, 5.588], [1.8, 3.21, 5.5], [5.735, 8.518, 5.5], [4.122, 13.826, 5.5], [3.356, 5.307, 5.5], [1.743, 10.615, 5.5], [5.678, 15.923, 5.5], [4.733, 2.661, 5.89], [3.12, 7.969, 5.89], [1.507, 13.277, 5.89], [2.374, 0.297, 6.271], [0.762, 5.605, 6.271], [4.696, 10.913, 6.271], [2.102, 4.612, 6.243], [0.489, 9.92, 6.243], [4.424, 15.228, 6.243], [4.793, 2.616, 7.475], [3.18, 7.924, 7.475], [1.567, 13.232, 7.475], [0.576, 1.629, 7.636], [4.51, 6.937, 7.636], [2.898, 12.245, 7.636], [2.226, 4.519, 7.909], [0.613, 9.827, 7.909], [4.548, 15.135, 7.909], [3.516, 2.037, 8.271], [1.903, 7.345, 8.271], [5.838, 12.653, 8.271], [4.976, 4.005, 8.271], [3.363, 9.313, 8.271], [1.75, 14.621, 8.271], [2.096, 0.502, 8.592], [0.483, 5.81, 8.592], [4.418, 11.118, 8.592], [3.189, 3.8, 9.656], [1.598, 9.108, 9.661], [5.529, 14.41, 9.656], [0.346, 0.284, 10.029], [4.256, 5.595, 10.0], [2.672, 10.903, 10.013], [1.784, 2.262, 10.019], [5.74, 7.553, 10.021], [4.116, 12.874, 10.009], [1.446, 5.079, 10.356], [5.404, 10.394, 10.374], [3.817, 15.719, 10.32], [4.699, 2.668, 10.646], [3.137, 8.003, 10.641], [1.491, 13.26, 10.652], [0.483, 1.7, 10.807], [4.428, 6.998, 10.79], [2.827, 12.306, 10.814], [1.572, 5.005, 12.004], [5.609, 10.279, 12.008], [3.924, 15.594, 11.961], [2.894, 4.02, 11.998], [1.392, 9.324, 11.933], [5.237, 14.606, 11.955], [0.547, 1.676, 12.41], [4.478, 6.912, 12.388], [2.922, 12.26, 12.414], [0.293, 4.374, 12.776], [4.417, 9.578, 12.849], [2.626, 14.962, 12.66], [3.455, 1.051, 12.764], [1.811, 6.424, 12.741], [5.869, 11.666, 12.798], [4.433, 2.862, 12.77], [2.89, 8.162, 12.774], [1.248, 13.506, 12.768], [7.457, 23.02, 15.027], [8.697, 25.344, 15.19], [7.661, 18.488, 15.135], [8.965, 20.763, 15.145], [4.681, 23.023, 15.18], [5.899, 25.312, 15.013], [6.477, 11.666, 15.041], [7.835, 13.979, 15.236], [9.135, 16.259, 15.008], [4.869, 18.495, 15.329], [6.186, 20.752, 15.021], [9.248, 11.714, 14.984], [5.04, 13.974, 15.141], [6.361, 16.235, 15.097], [6.028, 22.406, 17.406], [7.242, 24.698, 17.358], [6.24, 17.851, 17.474], [7.489, 20.145, 17.404], [8.763, 22.435, 17.423], [4.507, 24.694, 17.44], [5.068, 11.044, 17.357], [6.387, 13.314, 17.428], [7.703, 15.596, 17.415], [8.967, 17.863, 17.466], [4.726, 20.166, 17.445], [7.844, 11.067, 17.382], [9.184, 13.3, 17.451], [4.908, 15.603, 17.393], [4.596, 21.751, 19.702], [5.886, 24.026, 19.702], [4.789, 17.201, 19.702], [6.08, 19.476, 19.702], [7.37, 21.751, 19.702], [8.66, 24.026, 19.702], [3.693, 10.376, 19.702], [4.983, 12.651, 19.702], [6.273, 14.926, 19.702], [7.563, 17.201, 19.702], [8.853, 19.476, 19.702], [6.467, 10.376, 19.702], [7.757, 12.651, 19.702], [9.047, 14.926, 19.702], [7.305, 23.267, 21.948], [8.595, 25.542, 21.948], [7.499, 18.718, 21.948], [8.789, 20.992, 21.948], [4.531, 23.267, 21.948], [5.821, 25.542, 21.948], [6.402, 11.893, 21.948], [7.692, 14.168, 21.948], [8.982, 16.443, 21.948], [4.725, 18.718, 21.948], [6.015, 20.992, 21.948], [9.176, 11.893, 21.948], [4.918, 14.168, 21.948], [6.209, 16.443, 21.948]]}, "run_times": ["search of a film's placings with PET-MAD (128 atoms): 103 s on 16 vCPUs (AMD EPYC).", "r²SCAN+rVV10 relaxation of a slab, 5 runs (56 to 128 atoms): 76 to 269 s each on 16 vCPUs (AMD EPYC, Intel Xeon).", "r²SCAN+rVV10 levels of a slab (128 atoms): 115 s on 16 vCPUs (Intel Xeon)."]}